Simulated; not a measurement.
{"formula": "BaGe2P2", "space_group": "P4_2mc", "property": "Raman spectrum", "method": {"name": "harmonic modes at Γ, from force constants, Born charges and Raman tensors by perturbation theory in r²SCAN, with Placzek's formula for a powder's areas at 532 nm and 300 K, off resonance", "program": "The DFT code, with our own scripts for the modes, their symmetries and their areas", "known_error": "In our tests on 40 insulators, half of 110 measured Raman lines were met within 1.4%, and nine in ten within 7%; the line of largest area was the one that is measured strongest in 8 of 10 crystals (whose spectra we took from memory), and no efficiency was set against a measured one."}, "notes": ["Strongest means of largest area. Widths aren't calculated, and a narrow line may stand taller.", "Only a few kinds of bond are examined in naming a mode's motion, so it may also stretch others.", "Stability away from Γ wasn't calculated."], "caution": "Some of these results are doubtful; see the notes after them.", "structure": {"cell": {"a": 7.66, "c": 8.54}, "sites": [["Ba", "2a", 0, 0, 0], ["Ba", "2c", 0, 0.5, 0.0287], ["Ge", "4e", 0.1666, 0.5, 0.6174], ["Ge", "4e", 0.3321, 0.5, 0.369], ["P", "8f", 0.2349, 0.2503, 0.7588]], "relaxed_in": "r²SCAN", "starting_structure": "a measured one from the Crystallography Open Database"}, "values": {"lines_allowed_by_symmetry": 37, "strongest_line_cm-1": 339, "strongest_line_percent_of_area": 27, "strongest_line_efficiency_1e-9_per_cm_per_sr": 4700, "total_efficiency_1e-9_per_cm_per_sr": 17000, "lines": [{"frequency_cm-1": 49, "symmetry": "E", "area_percent_of_strongest": null, "kinetic_energy_and_motion": "Ba 98%"}, {"frequency_cm-1": 57, "symmetry": "E", "area_percent_of_strongest": "<1", "kinetic_energy_and_motion": "Ba 96%"}, {"frequency_cm-1": 58, "symmetry": "A1", "area_percent_of_strongest": 4, "kinetic_energy_and_motion": "Ba 99%"}, {"frequency_cm-1": 68, "symmetry": "B1", "area_percent_of_strongest": "<1", "kinetic_energy_and_motion": "Ba 92%"}, {"frequency_cm-1": 73, "symmetry": "E", "area_percent_of_strongest": 4, "kinetic_energy_and_motion": "Ba 56%, Ge 38%"}, {"frequency_cm-1": 80, "symmetry": "A1", "area_percent_of_strongest": 2, "kinetic_energy_and_motion": "Ba 56%, Ge 39%"}, {"frequency_cm-1": 86, "symmetry": "B1", "area_percent_of_strongest": "<1", "kinetic_energy_and_motion": "Ba 81%, Ge 16%"}, {"frequency_cm-1": 94, "symmetry": "E", "area_percent_of_strongest": 16, "kinetic_energy_and_motion": "Ge 77%, P 20%"}, {"frequency_cm-1": 99, "symmetry": "E", "area_percent_of_strongest": 15, "kinetic_energy_and_motion": "Ba 60%, Ge 28%"}, {"frequency_cm-1": 106, "symmetry": "E", "area_percent_of_strongest": 5, "kinetic_energy_and_motion": "Ge 62%, P 19%, Ba 18%"}, {"frequency_cm-1": 113, "symmetry": "B2", "area_percent_of_strongest": "<1", "kinetic_energy_and_motion": "P 60%, Ge 40%"}, {"frequency_cm-1": 119, "symmetry": "E", "area_percent_of_strongest": 2, "kinetic_energy_and_motion": "Ge 64%, P 22%"}, {"frequency_cm-1": 135, "symmetry": "B2", "area_percent_of_strongest": 3, "kinetic_energy_and_motion": "Ge 61%, P 39%"}, {"frequency_cm-1": 138, "symmetry": "B1", "area_percent_of_strongest": 4, "kinetic_energy_and_motion": "Ge 71%, Ba 25%"}, {"frequency_cm-1": 154, "symmetry": "E", "area_percent_of_strongest": 18, "kinetic_energy_and_motion": "Ge 70%, P 24%"}, {"frequency_cm-1": 157, "symmetry": "B2", "area_percent_of_strongest": "<1", "kinetic_energy_and_motion": "P 64%, Ge 36%"}, {"frequency_cm-1": 169, "symmetry": "E", "area_percent_of_strongest": 4, "kinetic_energy_and_motion": "P 79%"}, {"frequency_cm-1": 173, "symmetry": "B1", "area_percent_of_strongest": "<1", "kinetic_energy_and_motion": "Ge 78%, P 22%"}, {"frequency_cm-1": 177, "symmetry": "A1", "area_percent_of_strongest": 34, "kinetic_energy_and_motion": "P 54%, Ge 42%"}, {"frequency_cm-1": 184, "symmetry": "E", "area_percent_of_strongest": 1, "kinetic_energy_and_motion": "P 80%, Ge 19%"}, {"frequency_cm-1": 192, "symmetry": "A1", "area_percent_of_strongest": 21, "kinetic_energy_and_motion": "Ge 51%, P 48%"}, {"frequency_cm-1": 197, "symmetry": "B1", "area_percent_of_strongest": "<1", "kinetic_energy_and_motion": "Ge 89%; stretches Ge–Ge"}, {"frequency_cm-1": 209, "symmetry": "A1", "area_percent_of_strongest": 23, "kinetic_energy_and_motion": "Ge 93%; stretches Ge–Ge"}, {"frequency_cm-1": 216, "symmetry": "B1", "area_percent_of_strongest": 14, "kinetic_energy_and_motion": "P 90%"}, {"frequency_cm-1": 253, "symmetry": "E", "area_percent_of_strongest": 4, "kinetic_energy_and_motion": "Ge 83%, P 17%; stretches Ge–Ge"}, {"frequency_cm-1": 267, "symmetry": "A1", "area_percent_of_strongest": 22, "kinetic_energy_and_motion": "Ge 97%; stretches Ge–Ge"}, {"frequency_cm-1": 272, "symmetry": "B1", "area_percent_of_strongest": 22, "kinetic_energy_and_motion": "Ge 91%; stretches Ge–Ge"}, {"frequency_cm-1": 320, "symmetry": "E", "area_percent_of_strongest": "<1", "kinetic_energy_and_motion": "P 82%, Ge 18%; stretches Ge–P"}, {"frequency_cm-1": 339, "symmetry": "B2", "area_percent_of_strongest": 1, "kinetic_energy_and_motion": "P 73%, Ge 27%; stretches Ge–P"}, {"frequency_cm-1": 339, "symmetry": "A1", "area_percent_of_strongest": 100, "kinetic_energy_and_motion": "P 85%, Ge 15%; stretches Ge–P"}, {"frequency_cm-1": 339, "symmetry": "E", "area_percent_of_strongest": 6, "kinetic_energy_and_motion": "P 69%, Ge 30%; stretches Ge–P"}, {"frequency_cm-1": 341, "symmetry": "B1", "area_percent_of_strongest": 1, "kinetic_energy_and_motion": "P 79%, Ge 20%; stretches Ge–P"}, {"frequency_cm-1": 344, "symmetry": "E", "area_percent_of_strongest": 1, "kinetic_energy_and_motion": "P 78%, Ge 22%; stretches Ge–P"}, {"frequency_cm-1": 345, "symmetry": "A1", "area_percent_of_strongest": 2, "kinetic_energy_and_motion": "P 81%, Ge 18%; stretches Ge–P"}, {"frequency_cm-1": 348, "symmetry": "B2", "area_percent_of_strongest": 9, "kinetic_energy_and_motion": "P 65%, Ge 35%; stretches Ge–P"}, {"frequency_cm-1": 357, "symmetry": "E", "area_percent_of_strongest": "<1", "kinetic_energy_and_motion": "P 72%, Ge 28%; stretches Ge–P"}, {"frequency_cm-1": 361, "symmetry": "B1", "area_percent_of_strongest": 24, "kinetic_energy_and_motion": "P 82%, Ge 18%; stretches Ge–P"}], "optical_modes_by_where_symmetry_allows_them": {"Raman": "9B1 + 5B2", "Raman and infrared": "8A1 + 15E", "neither Raman nor infrared": "5A2"}, "mean_electronic_permittivity": 10.85}, "ground_state": {"method": "r²SCAN", "program": "dft", "energy_above_hull_meV_per_atom": 0, "magnetic_order": "none"}, "notes_on_the_results": {"notes": ["Its lines under 50 cm⁻¹ aren't counted among the strongest, in the shares or in the efficiencies. They lie close to the laser's own line, and their areas go nearly as the inverse square of an unsure frequency. As calculated, and in percent of the strongest line above 50 cm⁻¹, the area is under 1 at 49 cm⁻¹.", "In the vibration at 339 cm⁻¹, with the largest move of an atom taken as 0.1 Å, the first-order changes of length include +0.04 to +0.10 Å for Ge–P (2.32 Å long), −0.05 to 0.00 Å for Ge–Ge (2.47 to 2.57 Å long, and changing most at 2.57) and −0.08 to +0.01 Å for Ba–P (3.34 to 3.49 Å long, and changing most at 3.43).", "For the three strongest lines above 50 cm⁻¹, the sites with at least 15% of the kinetic energy are: P (85%) in the A1 line at 339 cm⁻¹; P (54%) and Ge2 (28%) in the A1 line at 177 cm⁻¹; P (82%) in the B1 line at 361 cm⁻¹. An element's sites are numbered in the structure's order.", "With a least direct gap of only 0.96 eV in r²SCAN, the Raman strengths are rough, and in our test a gap of 1.2 eV gave ZnO the wrong strongest line. They grow fast as a gap narrows, so any error in the gap shows in them, and a laser of 2.33 eV that is near the real gap, or above it, gives other strengths, by resonance.", "Polar modes are given at their transverse frequencies, with only the Raman area that is scattered within about 15 cm⁻¹ of those. Their longitudinal and oblique waves scatter at other frequencies, up to 369 cm⁻¹, and are left out of the lines, the total and the shares.", "The remaining notes are on the crystal's structure and ground state.", "At its size, the gap in r²SCAN is typically 20 to 40% too narrow, by our tests, and can be under half the real one."]}, "run_times": {"this_property": ["r²SCAN DFPT Γ-point phonons, permittivity and Born charges with their ground state (20 atoms, 48 k-points, 192-point k-mesh for the density and further k-points of its own for the field's response): 12 min on 4 vCPUs (Intel Xeon 6975P-C).", "r²SCAN DFPT Raman tensors and χ⁽²⁾ with their ground state (20 atoms, 3×3×3 k-mesh, 7×7×7 k-mesh for the density and further k-points of its own for the field's response): 9.0 min on 16 vCPUs (AMD EPYC).", "Together these used 3.2 vCPU-hours."]}}